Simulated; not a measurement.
{"formula": "Au2AgIn", "space_group": "Pmmn", "property": "electric field gradients and quadrupole couplings", "method": {"name": "r²SCAN", "program": "dft", "known_error": "These runs use's own PAW data, which differ from the ground state's."}, "notes": ["The gradients are for atoms at rest. Vzz is the tensor's principal value of largest size. A coupling is the size of eQVzz/h, for the isotope's tabulated quadrupole moment Q (Stone, IAEA, INDC(NDS)-0833, 2021).", "Spin–orbit coupling is left out, which can move the gradients at and beside Au and In. In our tests it moved some heavy elements' by next to nothing, and Bi's in Bi₂Se₃ by over half."], "caution": "Some of these results are doubtful; see the notes after them.", "values": {"sites": {"Au": {"Vzz_1e21_V_per_m2": 1.32, "asymmetry": 0.54, "Vzz_axis": "along c", "isotope": "197Au", "quadrupole_coupling_size_MHz": 17.4, "highest_NQR_line_MHz": 9.12}, "Ag": {"Vzz_1e21_V_per_m2": -1.23, "asymmetry": 0.47}, "In": {"Vzz_1e21_V_per_m2": -1.4, "asymmetry": 0.42, "isotope": "115In", "quadrupole_coupling_size_MHz": 26.2, "highest_NQR_line_MHz": 4.3}}}, "structure": {"origin_choice": 2, "cell": {"a": 4.771, "b": 6.235, "c": 4.944}, "sites": [["Au", "4e", 0.25, 0.0016, 0.1851], ["Ag", "2a", 0.25, 0.25, 0.6856], ["In", "2b", 0.25, 0.75, 0.6899]], "relaxed_in": "r²SCAN", "starting_structure": "a calculated one from the Alexandria database"}, "ground_state": {"method": "r²SCAN", "program": "dft", "energy_above_hull_meV_per_atom": 20, "magnetic_order": "none"}, "notes_on_the_results": {"notes": ["At Au, a coarser mesh of k-points changes the gradient by 12%.", "By Löwdin's projections in the DFT code, Au's d orbitals hold 9.73 electrons, and dxy + dx²−y² − (dxz + dyz)/2 − dz² is +0.01, with z along the axis of Vzz. These counts move charge from anions to cations, so they compare only between sites with like neighbours, and to about 0.03 electron. A positive imbalance makes Vzz more positive, but uneven p orbitals, which aren't counted, often outweigh it.", "The gradient at Au is less sure than the known error says. Those of linear gold(I) were 11 to 38% too small, and those of square-planar gold(III) up to 1.9 mm/s off, most of all where the measured one is near zero.", "At Ag and In, a coarser mesh of k-points may change the gradient by up to a quarter, or by 0.04 × 10²¹ V/m² where it is small."]}, "run_times": {"this_property": ["r²SCAN single point with electric field gradients (8 atoms, 2,592 k-points): 1.9 min on 4 vCPUs (Intel Xeon).", "r²SCAN single point with electric field gradients on a coarser k-mesh as a check (8 atoms, 1,260 k-points): 50 s on 4 vCPUs (Intel Xeon).", "r²SCAN single point (8 atoms, 588 k-points): 38 s on 4 vCPUs (AMD EPYC).", "Together these used 14 vCPU-minutes."]}}